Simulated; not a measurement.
{"formula": "KN3", "space_group": "I4/mcm", "property": "relaxed structure and ground state", "method": {"name": "revPBE", "program": "dft", "in_general": "The crystal is relaxed with density functional theory in a plane-wave PAW code, using revPBE, a GGA functional, with spin. DFT starts from a learned potential's guess (PET-MAD or PET-OMat) where that lies near the starting structure, and from the starting structure too where the guess goes far. A few collinear magnetic orders are tried wherever a moment survives, and the relaxation keeps the starting symmetry unless such an order lowers it. All this is at 0 K, for perfectly ordered crystals, without zero-point energy, spin–orbit coupling, a Hubbard U or long-range dispersion forces."}, "structure": {"cell": {"a": 6.382, "c": 7.532}, "sites": [["K", "4a", 0, 0, 0.25], ["N", "4d", 0, 0.5, 0], ["N", "8h", 0.1318, 0.6318, 0]], "relaxed_in": "revPBE", "starting_structure": "a measured one from the Crystallography Open Database", "before_relaxation": {"space_group": "I4/mcm", "cell": {"a": 6.094, "c": 7.056}, "sites": [["K", "4a", 0, 0, 0.25], ["N", "4d", 0, 0.5, 0], ["N", "8h", 0.133, 0.633, 0]]}}, "values": {"volume_Å3_per_atom": 19.17, "density_g_per_cm3": 1.76, "formation_energy_eV_per_atom": -0.016, "band_gap_eV": 4.2, "least_direct_gap_eV": 4.2, "magnetic_order": "none"}, "measured": ["Measured at an unlisted temperature: a = 6.094 Å and c = 7.056 Å (Frevel, Journal of the American Chemical Society, 1936; COD 1010391). Cells that old were often given in kX units, and so may be 0.2% too short. The relaxed volume is 17.1% larger. In the measured cell, the relaxed fractional coordinates put every atom within 0.01 Å of its measured place."], "notes_on_the_results": {"notes": ["Relaxed KN₃: space group I4/mcm, 8 atoms in the primitive cell, 19.17 Å³ per atom, 1.76 g/cm³", "Neighbours: K has 8 N at 3.13 Å [KN₈ square antiprism; 8 more N at 3.71 Å]. N1 has 2 N at 1.19 Å (180° apart). N2 has 1 N at 1.19 Å and 4 K at 3.13 Å. The shortest K–K distance is 3.77 Å.", "Formation energy: −0.016 eV per atom, from bcc K (space group Im-3m) and N₂ molecules.", "Magnetism: no moments survive from a start with parallel spins.", "Band gap (revPBE): 4.20 eV, direct, at the zone-boundary point k = (0, 0, 1). Here k is in the reciprocal axes of the conventional cell."]}, "run_times": {"this_calculation": ["revPBE single point, 2 runs (8 atoms): 2 s (4×4×4 k-mesh, spin-polarised) and 2 s (256 k-points) on 4 vCPUs (AMD EPYC).", "revPBE relaxation, 2 runs (8 atoms): 2 s (75 k-points, 2 steps) and 6 s (4×4×4 k-mesh, 7 steps) on 4 vCPUs (AMD EPYC).", "revPBE single point with band energies, 3 runs (8 atoms, 75 k-points): from 1 s (bands at 11 k-points) to 2 s (bands at 19 k-points) on 4 vCPUs, summing to 5 s.", "Together these used 68 vCPU-seconds."]}}